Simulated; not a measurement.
{"formula": "FeCuSb6", "space_group": "C2/m", "property": "magnetic ordering temperature, exchange couplings and magnons", "method": {"name": "r²SCAN linear response, with a classical Monte Carlo", "program": "The DFT code and UppASD 6.0.2"}, "notes": ["The spins are turned slightly, with all the electrons free to relax, and the energy is mapped on E = −Σ J e·e over pairs of unit vectors, so a positive J favours parallel spins.", "The model leaves out anisotropy, which can hold a collinear order against a small gain.", "The Curie–Weiss temperature is much rougher than an ordering temperature, and can have the wrong sign where couplings compete.", "A coupling's neighbours are the number of such pairs that an atom of its first site has, on average.", "The values leave out spin–orbit coupling.", "The remaining notes are on the crystal's structure and ground state.", "r²SCAN puts the magnetic metals Cr, Fe and Co too low in energy beside many of their compounds, so one that has been made can seem unstable, most of all where that element is among its competing phases.", "r²SCAN can give a metal moments that are too large, or that the real one lacks, and can choose the wrong order."], "caution": "Some of these results are doubtful; see the notes after them.", "structure": {"cell": {"a": 13.024, "b": 9.187, "c": 9.226, "beta": 134.62}, "sites": [["Fe", "4e", 0.25, 0.25, 0], ["Cu", "4f", 0.25, 0.25, 0.5], ["Sb", "4i", 0.1519, 0, 0.3082], ["Sb", "4i", 0.1721, 0, 0.0146], ["Sb", "8j", 0.0088, 0.3423, 0.8476], ["Sb", "8j", 0.1562, 0.1622, 0.6652]], "relaxed_in": "r²SCAN", "starting_structure": "a calculated one from the Alexandria database"}, "values": {"curie_temperature_K": null, "mean_field_temperature_K": null, "curie_weiss_temperature_K": 48, "model_keeps_the_order": false, "magnon_bandwidth_meV": null, "mean_spins_with_what_they_induce_μB": {"Fe": 0.57}, "chief_couplings": [{"pair": "Fe–Fe", "distance_Å": 4.59, "neighbours": 2, "J_meV": -0.26}, {"pair": "Fe–Fe", "distance_Å": 6.51, "neighbours": 2, "J_meV": 2.27}, {"pair": "Fe–Fe", "distance_Å": 6.57, "neighbours": 2, "J_meV": 1.45}, {"pair": "Fe–Fe", "distance_Å": 7.97, "neighbours": 2, "J_meV": -0.97}, {"pair": "Fe–Fe", "distance_Å": 7.97, "neighbours": 2, "J_meV": -0.08}, {"pair": "Fe–Fe", "distance_Å": 8.01, "neighbours": 2, "J_meV": -0.26}, {"pair": "Fe–Fe", "distance_Å": 8.01, "neighbours": 2, "J_meV": 0.08}, {"pair": "Fe–Fe", "distance_Å": 9.23, "neighbours": 2, "J_meV": 0.92}, {"pair": "Fe–Fe", "distance_Å": 9.27, "neighbours": 2, "J_meV": 1.79}]}, "ground_state": {"method": "r²SCAN", "program": "dft", "energy_above_hull_meV_per_atom": 64, "magnetic_order": "ferromagnetic", "kind_of_order_is_decided_in_this_method": false}, "notes_on_the_results": {"notes": ["In this calculation it is a metal.", "All of one atom's couplings add up to: Fe +12.4 meV. The model fades them out between 12 and 24 Å, and each sum is of the faded ones, though the chief couplings are given whole.", "Cooled in UppASD, the model ends in another collinear order, 1.4 meV per spin below this order. That gain is 18.3% of the cooled state's energy. In that state the Fe–Fe pairs at 7.97 Å that are parallel in this order have a mean cosine of −1.00, and the Fe–Fe pairs at 10.31 Å that are parallel in this order have a mean cosine of −1.00.", "In a classical Monte Carlo (UppASD) the cooled state orders at 45 K, against 59 K in mean field. Since that state isn't the collinear order that was calculated, neither of its temperatures is given as a value. Couplings from small turns may not hold so far from the calculated order, so they suggest only that turning some spins would lower it. Moments this small change their size as they turn, which the model leaves out, so the temperatures may be wrong by a factor of two or more.", "The response is on a k-mesh of 252 points, with a smearing of 0.1 eV.", "A metal's distant couplings converge slowly. In our test on 142 metals of up to 16 atoms, by the force theorem, a k-mesh 1.5 times as fine, with the couplings faded out by 36 Å, changed the mean-field temperature by a median 1%. It changed those stiffnesses and magnon speeds that we would give as values by a median 3%, and one in ten by over 14%, and it reversed the order's stability against small turns in 9 of the metals.", "The remaining notes are on the crystal's structure and ground state.", "The magnetic order is undecided, since the lowest states are too close to rank with confidence."]}, "run_times": {"this_property": ["r²SCAN single point (16 atoms, 32 k-points, spin-polarised, light settings): 50 s on 4 vCPUs (Intel Xeon).", "r²SCAN single point with exchange couplings (16 atoms, 252 k-points, spin-polarised): 8.5 min on 16 vCPUs (Intel Xeon).", "UppASD, classical Heisenberg Monte Carlo temperature scan with the model's ground state (2 spins and 302 couplings per cell, supercells of some thousands of spins): 4.2 min on 2 vCPUs (AMD EPYC).", "Together these used 2.5 vCPU-hours."]}}